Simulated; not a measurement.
{"formula": "Zr2Cr2Mn15", "space_group": "Cm", "property": "magnetic ground state among collinear orders", "method": {"name": "r²SCAN", "program": "dft", "known_error": "On metals of V to Ni other than oxides and halides in our tests, it told rightly whether a magnet has a net moment or is an antiferromagnet in 82 of 96, made strong magnets' net moments 14% too large on average, and gave moments to 13 of 22 that have no magnetic order. Its competing phases and elements may have used any of our builds. Put on one zero, their energies agreed within 0.13 meV per atom in nine of ten, but about one magnetic run in fifty ended in another state."}, "notes": ["The moments are spins alone, and a site's is that within a sphere whose radius is about 0.4 of its atom's shortest bond.", "A label such as Zr2 counts that element's sites, in the structure's order.", "r²SCAN puts the magnetic metals Cr, Fe and Co too low in energy beside many of their compounds, so one that has been made can seem unstable, most of all where that element is among its competing phases.", "Plain r²SCAN's moments in the antiferromagnetic metals that we tested were about right where the measured ones are large, but 1 to 2 μB too high where those are about 2 μB or less. Plain r²SCAN also gives moments, small or large, to many metals that have no magnetic order.", "r²SCAN's large moments on Mn made several metals' volumes over 5% too large in our tests."], "caution": "Some of these results are doubtful; see the notes after them.", "structure": {"cell": {"a": 9.944, "b": 8.902, "c": 6.678, "beta": 99.18}, "sites": [["Zr", "2a", 0, 0, 0], ["Zr", "2a", 0.2946, 0, 0.71], ["Cr", "2a", 0.5349, 0, 0.4374], ["Cr", "2a", 0.7251, 0, 0.2169], ["Mn", "2a", 0.2902, 0, 0.211], ["Mn", "2a", 0.6208, 0, 0.8176], ["Mn", "2a", 0.9936, 0, 0.4883], ["Mn", "4b", 0.0398, 0.2481, 0.7035], ["Mn", "4b", 0.1523, 0.2097, 0.3554], ["Mn", "4b", 0.2343, 0.2483, 0.9942], ["Mn", "4b", 0.2931, 0.3476, 0.6639], ["Mn", "4b", 0.3927, 0.2624, 0.346], ["Mn", "4b", 0.4825, 0.1543, 0.0552]], "relaxed_in": "r²SCAN", "starting_structure": "a calculated one from the Alexandria database"}, "values": {"magnetic_order": "antiferromagnetic", "kind_of_order_is_decided_in_this_method": true, "net_moment_μB_per_formula_unit": 0.0, "site_moments_μB": {"Zr2": [0.24, -0.24], "Cr2": [3.15, -3.15], "Cr1": [3.13, -3.13], "Mn8": [3.29, -3.29], "Mn2": [3.12, -3.12], "Mn9": [3.39, -3.39], "Mn7": [3.61, -3.61], "Mn5": [3.46, -3.46], "Mn4": [3.38, -3.38], "Mn6": [3.47, -3.47], "Mn1": [3.5, -3.5], "Mn3": [3.5, -3.5]}, "list_of_orders": [{"order": "the ground state's order (spins opposed in half of the Mn–Mn pairs at 2.52 Å, half at 2.57 Å, all at 2.61 Å and all of the Cr–Mn pairs at 2.67 Å)", "energy_meV_per_magnetic_atom": -337}, {"order": "spins opposed in 2/3 of the Mn–Mn pairs at 2.52 Å, 2/3 at 2.57 Å, all at 2.61 Å and 2/3 of the Cr–Mn pairs at 2.67 Å", "energy_meV_per_magnetic_atom": -320}, {"order": "spins opposed in half of the Mn–Mn pairs at 2.52 Å, all at 2.57 Å, half at 2.61 Å and half of the Cr–Mn pairs at 2.67 Å", "energy_meV_per_magnetic_atom": -308}, {"order": "spins opposed in all of the Mn–Mn pairs at 2.52 Å, none at 2.57 Å, all at 2.61 Å and all of the Cr–Mn pairs at 2.67 Å", "energy_meV_per_magnetic_atom": -260}, {"order": "Cr opposed to Mn (spins opposed in none of the Mn–Mn pairs at 2.52 Å, none at 2.57 Å, none at 2.61 Å and all of the Cr–Mn pairs at 2.67 Å)", "energy_meV_per_magnetic_atom": -215}, {"order": "parallel spins on Cr and Mn with Zr opposed", "energy_meV_per_magnetic_atom": 0}]}, "ground_state": {"method": "r²SCAN", "program": "dft", "energy_above_hull_meV_per_atom": 88}, "notes_on_the_results": {"notes": ["By their coarse meshes of k-points, the list's energies can be several meV off.", "The crystal's relaxation began in space group R-3m with 19 atoms in the primitive cell, and didn't keep that symmetry.", "Spins are opposed in all of the Mn5–Mn8 pairs at 2.45 Å and in all of the Mn8–Mn9 pairs at 2.46 Å.", "This is the lowest state found from 103 collinear starts. The list's distances and energies, per Cr or Mn atom, are from rougher runs with fewer k-points, on one structure from earlier in the search, far from the final one. With the two compared states relaxed and with the full k-points, this state lies 100 meV per Cr or Mn atom below the state that parallel spins led to. Some spins of a parallel start turned over by themselves, so there is no relaxed parallel state to compare with. The list leaves out further states, from −301 up.", "By our own fit to the orders' energies, the couplings compete. So a non-collinear order, which this search leaves out, may be lower."]}}